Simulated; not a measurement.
{"material": "amorphous Hf₂Si₂O₅N₂", "defect": "N vacancy", "method": "These results are calculated by density functional theory, in the hybrid HSE06 unless a key names another functional. The film is modelled by 6 periodic cells, with no surface, which were chosen from 12 for a low energy, a wide gap and few dangling bonds. First the learned potential PET-MAD-S 1.6 quenched them from the melt at about 70 K/ps, with springs to keep hot anions from pairing. r²SCAN then aged each by keeping whichever of over 100 local disturbances lowered it, and r²SCAN+rVV10 relaxed it to zero stress. Plain r²SCAN then relaxed its atoms once more. Each site is a random N atom of a cell. The film only relaxes about the defect, and isn't melted or annealed with it. The search can move the defect by a bond or more, and to another place at each charge. Our plane-wave PAW DFT code relaxed each charge at fixed volume and spin, first in r²SCAN (500 eV) from distorted starts and from the neighbouring charges' structures, and then in HSE06 (450 eV) from the best of those, at Γ. Spin–orbit coupling and zero-point motion are left out. Charged cells have Kumagai and Oba's correction, and vertical levels that of Gake et al., both in our own code, with the film's dielectric constants from perturbation theory in r²SCAN, at Γ in one to three of its cells. A carrier that is trapped away from the defect gets a point charge of its own, even in a neutral cell. Where such a neutral has one pair and no spin, the defect's point charge is shifted by the dipole of the ions' moves. With a distant carrier the correction is rough, and can be off by more than the error stated below.", "known_error": "In our tests, mostly on vacancies, H and main-group guests in oxides and nitrides, a site's thermodynamic level in HSE06 moved by 0.05 eV in VASP at the same structures (root mean square), by 0.2 in a cell four times as large, and by 0.2 with 60% more starts, which moved a mean of six sites by 0.1. Most hardly moved, and a few by 1 eV or more. Those starts moved HSE06's vertical levels by 0.4 eV, and formation energies in both HSE06 and r²SCAN by 0.2, apart from two sites in Si₃N₄. Where we compared them, HSE06's gaps of such cells lay from about 1.5 eV under measured ones (SiO₂ and AlN) to about 1 over (Nb₂O₅), so whether a level near an edge is in a real film's gap isn't settled.", "check_against_measurements": "We found no measured level of an identified defect in an amorphous nitride. In HSE06, eleven vertical levels in amorphous oxides were 0.9 eV from measured absorption, photoemission and detrapping energies (root mean square), which misses our bar of 0.6, though an absorption also has the attraction that these leave out. The error in a change was 1.2 eV, against 2.1 for predicting none. HSE06's thermodynamic levels in two silicate glasses failed against redox potentials in melts: under 80% of pairs were in order, and changes were worse than predicting none. A melt compensates each charge and these cells don't, and the errors follow the defect's charge, by about 1 eV for each unit.", "definitions": "A level is the Fermi level at which two relaxed charges are equal in energy, whatever barrier lies between them. A vertical level keeps the atoms of its first charge, and has no attraction between electron and hole. Each method's edges are its own highest filled and lowest empty levels of the same cell with nothing added. They can be tail states, and they and the film's own traps can lie on the miscoordinated atoms that a fast quench leaves. U is the level at which a charge gains an electron less that at which it loses one. It is given only at sites where every carrier is on or beside the defect, so its mean needn't be the difference of the mean levels. A carrier counts as spread if under about half of it lies in a sphere of 15 atoms' volume. So small a cell can't hold a shallow, hydrogen-like state. A state with no unpaired electron is spin-restricted. Some vertical levels' final states were also tried with two unpaired electrons, of parallel or opposed spins, and the lowest that is on or beside the defect counts. Each method has its own state of each charge, which is the lowest that it found before any correction, except that one with a spread carrier has to be 0.7 eV lower to count, and one with a carrier trapped elsewhere 0.5 eV. Charges that weren't tried can be lower, as the film itself can trap further carriers. A bond is any contact within 0.45 Å of the covalent radii's sum that no third atom bridges at over 80°. But two cations, or two anions, that have two N or O neighbours in common count as bonded only if they share a filled orbital near the gap. Formation energies have the Fermi level at the method's own valence edge, and exchange atoms with N₂ molecules. They leave out what the glass itself gained, where undoing the defect shows a gain. That as first relaxed is of the vacancy where it was made, with no search. An atom's spin or share is that in its Voronoi cell. Where a state lists contacts between the film's cations, two that have an N or O neighbour in common appear only if they share a filled orbital near the gap. A real bond can be missing from that list.", "charges_tried": ["+3", "+2", "+1", "0", "−1"], "site": "2 of 6", "place_angstrom": [8.78, 5.88, 8.66], "bonds_of_the_N_that_was_there_in_r2scan": "Si at 1.70, Si at 1.72, Si at 1.75 Å", "the_host_cells_atoms_by_number_of_bonds_in_r2scan": {"Hf": {"5": 5, "6": 8, "7": 7}, "N": {"3": 13, "4": 7}, "O": {"2": 19, "3": 27, "4": 4}, "Si": {"4": 20}}, "structure_before_relaxing_made_from_the_r2scan_host": {"lattice_angstrom": [[11.455, 0.449, -0.121], [0.453, 11.034, -0.232], [-0.119, -0.224, 11.105]], "positions_angstrom": {"Hf1": [3.42, 9.98, 8.93], "Hf2": [8.61, 2.33, 2.65], "Hf3": [7.91, 3.06, 6.14], "Hf4": [0.25, 1.92, 4.17], "Hf5": [-0.2, 7.0, 1.95], "Hf6": [10.84, 3.93, 0.81], "Hf7": [9.55, 0.52, 7.88], "Hf8": [0.76, 9.98, 2.59], "Hf9": [3.11, 8.39, 0.63], "Hf10": [9.37, 10.28, 3.95], "Hf11": [5.69, 11.09, 10.83], "Hf12": [2.98, 0.39, 5.94], "Hf13": [1.41, 6.32, 4.52], "Hf14": [5.5, 1.24, 3.21], "Hf15": [6.29, 0.53, 7.94], "Hf16": [3.27, 5.1, 10.76], "Hf17": [2.29, 0.94, 0.86], "Hf18": [9.76, 4.88, 4.41], "Hf19": [0.36, 7.86, 10.0], "Hf20": [6.05, 4.34, 3.21], "N21": [8.46, 10.96, 8.68], "N22": [3.08, 7.4, 5.21], "N23": [2.16, 9.98, 4.39], "N24": [2.19, 0.65, 9.81], "N25": [6.29, 5.25, 1.44], "N26": [7.44, 10.06, -0.13], "N27": [10.71, 1.06, 9.57], "N28": [4.09, 0.1, 4.29], "N29": [2.78, 10.25, 1.85], "N30": [2.93, 9.82, 6.92], "N31": [2.13, 4.4, 4.07], "N32": [8.01, 3.86, 4.06], "N33": [10.63, 3.36, 5.56], "N34": [4.58, 7.02, 0.16], "N35": [9.26, 3.08, 7.87], "N36": [-0.98, 0.41, 3.71], "N37": [7.49, 3.8, 10.07], "N38": [7.73, 6.61, -0.03], "N39": [6.3, 3.1, 7.65], "O40": [0.54, 2.04, 8.01], "O41": [11.2, 4.92, 7.79], "O42": [0.82, 2.33, 11.0], "O43": [6.53, 8.11, 1.75], "O44": [3.91, 3.89, 6.26], "O45": [6.66, 2.59, 2.12], "O46": [4.42, 1.39, 6.95], "O47": [11.1, 9.52, 8.19], "O48": [9.49, 1.88, 0.83], "O49": [5.96, 2.63, 5.14], "O50": [1.79, 2.24, 2.57], "O51": [4.78, 4.09, 9.86], "O52": [4.21, 9.72, 10.9], "O53": [8.69, 5.34, 6.08], "O54": [2.98, 4.32, 1.33], "O55": [10.85, 6.48, 3.82], "O56": [11.58, 5.56, 1.39], "O57": [7.63, 0.85, 3.7], "O58": [8.05, 1.13, 6.52], "O59": [10.55, 3.53, 2.95], "O60": [0.82, 8.05, 5.99], "O61": [8.17, 8.98, 4.8], "O62": [8.71, 8.35, 9.28], "O63": [10.08, 4.25, 10.18], "O64": [1.64, 4.99, 6.46], "O65": [6.53, 10.06, 6.5], "O66": [4.14, 8.42, 3.0], "O67": [2.09, 8.86, 9.95], "O68": [10.26, 7.17, 10.86], "O69": [8.84, 4.33, 1.4], "O70": [5.84, 1.65, 9.82], "O71": [10.96, 9.1, 3.27], "O72": [1.96, 2.2, 5.59], "O73": [1.64, 7.04, 2.75], "O74": [5.02, 5.92, 3.86], "O75": [0.81, 6.73, 8.41], "O76": [0.7, 11.24, 0.86], "O77": [10.0, 7.54, 6.67], "O78": [10.16, 10.33, -0.39], "O79": [4.31, 3.11, 3.25], "O80": [2.22, 4.58, 9.08], "O81": [7.4, 7.52, 6.89], "O82": [6.23, 10.66, 1.88], "O83": [4.2, 1.37, 1.28], "O84": [5.68, 8.14, 5.05], "O85": [5.38, 10.52, 8.83], "O86": [10.32, 10.22, 5.98], "O87": [8.74, 9.53, 2.18], "O88": [1.95, 6.81, -0.15], "O89": [0.68, 8.61, 1.0], "Si90": [4.51, 7.39, 4.28], "Si91": [2.3, 8.82, 5.71], "Si92": [6.16, 6.86, 0.78], "Si93": [6.97, 8.68, 5.82], "Si94": [10.39, 0.79, 0.0], "Si95": [8.6, 9.83, 9.92], "Si96": [8.82, 6.91, 10.03], "Si97": [7.32, 9.5, 1.47], "Si98": [8.88, 4.2, 9.13], "Si99": [0.72, 1.46, 9.56], "Si100": [10.81, 3.46, 7.26], "Si101": [5.08, 2.83, 6.51], "Si102": [8.71, 6.62, 7.13], "Si103": [3.57, 9.97, 3.29], "Si104": [2.44, 3.81, 5.62], "Si105": [7.65, 4.93, 0.45], "Si106": [1.17, 5.21, 8.08], "Si107": [10.91, 8.87, 6.72], "Si108": [6.04, 3.24, 9.4], "Si109": [2.82, 3.57, 2.73]}}, "gap_in_hse06_ev": 4.17, "gap_in_r2scan_ev": 3.25, "levels": [{"charges": "+3/+2", "above_valence_edge_in_hse06_ev": null, "below_conduction_edge_in_hse06_ev": null, "notes_on_hse06": ["Here there is no value, as our model of point charges can't reliably place the carriers of charge +3."]}, {"charges": "+2/+1", "above_valence_edge_in_hse06_ev": 1.34, "below_conduction_edge_in_hse06_ev": 2.84, "above_valence_edge_in_r2scan_ev": 0.82}, {"charges": "+1/0", "above_valence_edge_in_hse06_ev": null, "below_conduction_edge_in_hse06_ev": null, "notes_on_hse06": ["Here there is no value, as our model of point charges can't reliably place the carriers of charge 0."]}, {"charges": "0/−1", "above_valence_edge_in_hse06_ev": null, "below_conduction_edge_in_hse06_ev": null, "notes_on_hse06": ["Here there is no value, as our model of point charges can't reliably place the carriers of charge 0 and −1."]}, {"charges": "+3/+1", "above_valence_edge_in_hse06_ev": null, "below_conduction_edge_in_hse06_ev": null, "notes_on_hse06": ["Here there is no value, as our model of point charges can't reliably place the carriers of charge +3."]}, {"charges": "+1/−1", "above_valence_edge_in_hse06_ev": null, "below_conduction_edge_in_hse06_ev": null, "notes_on_hse06": ["Here there is no value, as our model of point charges can't reliably place the carriers of charge −1."]}], "vertical_levels": [{"from_charge": "+2", "to_charge": "+3", "above_valence_edge_in_hse06_ev": 0.4, "below_conduction_edge_in_hse06_ev": 3.78}, {"from_charge": "+2", "to_charge": "+1", "above_valence_edge_in_hse06_ev": 3.74, "below_conduction_edge_in_hse06_ev": 0.43}], "neutral_formation_energy_as_first_relaxed_in_hse06_ev": 5.08, "neutral_formation_energy_as_first_relaxed_in_r2scan_ev": 5.19, "states_in_hse06": [{"charge": "+3", "unpaired_electrons": 0, "lowest_of_the_charges_tried_at_fermi_levels": "unknown, as one charge has no reliable energy", "N_or_O_atoms_that_moved_over_1.2_angstrom_and_may_have_moved_the_defect": 2, "unpaired_electrons_tried_in_either_method": [0], "starts": {"HSE06": 1, "r²SCAN": 12}, "largest_force_ev_per_angstrom": 0.023, "relaxed_positions_of_atoms_that_moved_over_0.15_angstrom": {"Hf1": [3.25, 9.9, 8.83], "Hf2": [8.71, 2.34, 2.87], "Hf3": [7.81, 3.44, 6.33], "Hf4": [0.32, 1.87, 4.31], "Hf5": [-0.54, 7.21, 2.08], "Hf6": [10.96, 4.13, 1.02], "Hf7": [9.3, 0.83, 7.68], "Hf9": [3.24, 8.26, 0.58], "Hf11": [5.71, 10.8, 10.54], "Hf12": [3.34, 0.33, 5.73], "Hf13": [1.45, 6.24, 4.33], "Hf14": [5.65, 1.0, 2.7], "Hf15": [6.15, 0.6, 7.79], "Hf16": [3.3, 4.92, 10.8], "Hf19": [0.46, 7.51, 10.17], "Hf20": [6.05, 4.28, 3.36], "N21": [8.35, 10.94, 8.51], "N22": [2.95, 7.44, 5.15], "N23": [2.28, 10.06, 4.28], "N24": [1.9, 0.5, 9.85], "N25": [6.41, 5.19, 1.58], "N26": [8.15, 8.95, -0.75], "N27": [10.33, 1.53, 9.71], "N28": [4.31, -0.03, 3.94], "N29": [2.8, 10.17, 1.67], "N30": [3.07, 9.93, 6.78], "N31": [2.24, 4.3, 4.1], "N32": [8.11, 3.85, 4.21], "N34": [4.59, 6.8, 0.18], "N37": [7.64, 3.34, 10.38], "N38": [7.62, 6.3, -0.22], "N39": [6.26, 3.2, 7.89], "O41": [11.13, 5.0, 7.96], "O43": [6.62, 8.13, 1.4], "O44": [3.68, 4.0, 6.64], "O45": [6.78, 2.62, 2.25], "O46": [4.6, 1.59, 6.69], "O47": [10.47, 9.29, 8.55], "O48": [9.59, 2.13, 1.05], "O49": [5.92, 3.56, 5.44], "O50": [1.86, 2.09, 2.65], "O51": [4.89, 3.91, 10.17], "O52": [4.33, 9.39, 10.63], "O53": [8.65, 5.47, 6.25], "O54": [2.98, 4.11, 1.37], "O56": [11.53, 5.84, 1.46], "O57": [7.64, 0.65, 3.49], "O58": [7.83, 1.38, 6.47], "O59": [10.71, 3.59, 3.11], "O60": [0.82, 8.45, 6.32], "O61": [8.04, 9.1, 4.7], "O62": [8.86, 6.7, 8.62], "O64": [1.45, 4.94, 6.42], "O65": [6.23, 10.23, 6.22], "O66": [4.11, 8.32, 2.87], "O68": [10.1, 7.2, 10.86], "O69": [8.98, 4.49, 1.59], "O70": [5.8, 1.47, 9.77], "O71": [11.04, 9.18, 3.46], "O72": [2.09, 2.11, 5.61], "O73": [1.49, 7.26, 2.73], "O74": [4.83, 5.84, 3.81], "O77": [9.97, 7.69, 6.47], "O78": [9.93, 10.7, -0.28], "O79": [4.43, 2.86, 3.21], "O81": [7.35, 7.81, 6.84], "O82": [7.03, 10.65, 1.05], "O83": [4.35, 1.04, 1.03], "O85": [5.21, 10.51, 8.58], "O86": [10.23, 10.36, 6.15], "O87": [9.04, 9.08, 2.01], "O88": [2.0, 6.7, -0.03], "O89": [0.39, 8.65, 0.99], "Si92": [6.18, 6.67, 0.74], "Si93": [6.8, 8.81, 5.67], "Si94": [10.31, 1.02, 0.16], "Si95": [9.08, 9.83, 9.53], "Si96": [8.61, 7.07, 10.16], "Si97": [7.79, 9.16, 0.99], "Si98": [9.19, 3.11, 9.66], "Si99": [0.62, 1.57, 9.66], "Si101": [5.03, 3.18, 6.74], "Si102": [8.66, 6.91, 7.05], "Si103": [3.62, 9.9, 3.12], "Si105": [7.75, 4.77, 0.57], "Si107": [10.81, 8.99, 6.86], "Si108": [6.12, 3.08, 9.61], "Si109": [2.92, 3.4, 2.81]}}, {"charge": "+2", "unpaired_electrons": 1, "carriers": "on or beside the defect", "lowest_of_the_charges_tried_at_fermi_levels": "unknown, as one charge has no reliable energy", "formation_energy_in_hse06_ev": -0.82, "formation_energy_in_r2scan_ev": 0.53, "correction_included_in_hse06_ev": 0.34, "N_or_O_atoms_that_moved_over_1.2_angstrom_and_may_have_moved_the_defect": 1, "atoms_with_most_spin": [{"atom": "Si95", "spin": 0.56, "from_where_the_vacancy_was_made_angstrom": 3.9, "bonds": "N at 1.67, N at 1.71, O at 1.71 Å"}], "other_minima": [{"uncorrected_energy_over_this_in_hse06_ev": 0.25, "unpaired_electrons": 1}], "unpaired_electrons_tried_in_either_method": [1], "starts": {"HSE06": 2, "r²SCAN": 26}, "largest_force_ev_per_angstrom": 0.015, "relaxed_positions_of_atoms_that_moved_over_0.15_angstrom": {"Hf1": [3.28, 9.99, 8.85], "Hf2": [8.65, 2.24, 2.84], "Hf3": [7.83, 3.29, 6.29], "Hf5": [-0.5, 7.27, 2.04], "Hf6": [10.98, 4.08, 0.99], "Hf7": [9.47, 0.66, 7.73], "Hf9": [3.26, 8.27, 0.56], "Hf11": [5.83, 10.72, 10.63], "Hf12": [3.12, 0.4, 5.78], "Hf14": [5.52, 1.03, 2.86], "Hf20": [6.03, 4.25, 3.38], "N21": [8.44, 10.89, 8.49], "N24": [1.83, 0.52, 9.93], "N25": [6.38, 5.07, 1.55], "N26": [7.63, 9.63, -0.43], "N27": [10.21, 1.75, 9.98], "N28": [4.16, 0.03, 4.08], "N29": [2.75, 10.24, 1.68], "N34": [4.69, 6.84, 0.18], "N37": [7.55, 3.28, 10.29], "N38": [7.8, 6.17, -0.09], "N39": [6.24, 3.1, 7.84], "O40": [0.3, 1.78, 8.08], "O41": [11.29, 4.77, 8.09], "O42": [0.85, 2.64, 10.93], "O43": [6.74, 7.91, 1.62], "O44": [3.74, 3.97, 6.53], "O45": [6.68, 2.58, 2.31], "O46": [4.51, 1.48, 6.77], "O47": [11.21, 9.77, 8.09], "O48": [8.92, 1.24, 1.11], "O49": [5.94, 3.25, 5.37], "O51": [4.83, 3.88, 10.13], "O52": [4.3, 9.47, 10.67], "O53": [8.73, 5.46, 6.23], "O56": [11.33, 5.81, 1.39], "O57": [7.56, 0.68, 3.67], "O58": [7.98, 1.29, 6.48], "O59": [10.68, 3.63, 3.03], "O62": [8.89, 6.4, 8.62], "O63": [9.82, 4.54, 10.27], "O64": [1.47, 5.02, 6.48], "O65": [6.45, 10.14, 6.27], "O66": [4.11, 8.38, 2.85], "O69": [8.94, 3.95, 1.41], "O70": [5.8, 1.4, 9.79], "O71": [11.03, 9.23, 3.39], "O73": [1.44, 7.13, 2.73], "O74": [4.9, 5.87, 3.77], "O75": [0.67, 6.73, 8.47], "O76": [0.54, 11.48, 0.9], "O77": [10.0, 7.74, 6.63], "O78": [10.33, 10.37, -0.7], "O80": [2.35, 4.72, 9.03], "O81": [7.38, 7.68, 6.87], "O82": [6.55, 10.47, 1.58], "O83": [4.32, 1.11, 1.09], "O85": [5.26, 10.46, 8.62], "O86": [10.24, 10.33, 5.9], "O87": [9.0, 9.19, 2.02], "O89": [0.45, 8.72, 1.01], "Si92": [6.28, 6.6, 0.76], "Si94": [10.13, 0.83, 0.18], "Si95": [8.78, 9.65, 9.61], "Si96": [9.11, 6.15, 10.18], "Si97": [7.59, 9.22, 1.22], "Si98": [9.09, 3.13, 9.63], "Si99": [0.54, 1.57, 9.71], "Si101": [5.02, 3.04, 6.68], "Si102": [8.73, 6.85, 7.1], "Si103": [3.56, 9.94, 3.14], "Si105": [7.67, 4.57, 0.57], "Si107": [10.94, 9.04, 6.66], "Si108": [6.03, 3.01, 9.55]}}, {"charge": "+1", "unpaired_electrons": 0, "carriers": "on or beside the defect", "lowest_of_the_charges_tried_at_fermi_levels": "unknown, as one charge has no reliable energy", "formation_energy_in_hse06_ev": 0.52, "formation_energy_in_r2scan_ev": 1.35, "correction_included_in_hse06_ev": 0.11, "N_or_O_atoms_that_moved_over_1.2_angstrom_and_may_have_moved_the_defect": 1, "shortest_new_or_shortened_unbridged_contacts_between_the_films_cations": ["Si95–Si96 at 2.36 Å"], "unpaired_electrons_tried_in_either_method": [0, 2], "starts": {"HSE06": 1, "r²SCAN": 42}, "largest_force_ev_per_angstrom": 0.033, "relaxed_positions_of_atoms_that_moved_over_0.15_angstrom": {"Hf7": [9.54, 0.27, 7.93], "N21": [8.4, 10.56, 8.57], "N35": [9.17, 3.34, 7.84], "N37": [7.45, 3.97, 10.0], "O58": [8.13, 1.11, 6.66], "O62": [8.78, 6.13, 8.66], "O63": [10.02, 4.48, 10.18], "O65": [6.37, 10.12, 6.42], "O70": [6.03, 1.64, 9.84], "O81": [7.45, 7.72, 7.04], "O84": [5.79, 7.98, 5.07], "Si95": [8.57, 9.57, 9.94], "Si96": [8.78, 7.23, 10.12]}}, {"charge": "0", "unpaired_electrons": 1, "carriers": "bound, but perhaps away from the defect", "lowest_of_the_charges_tried_at_fermi_levels": "unknown, as one charge has no reliable energy", "N_or_O_atoms_that_moved_over_1.2_angstrom_and_may_have_moved_the_defect": 1, "shortest_new_or_shortened_unbridged_contacts_between_the_films_cations": ["Si95–Si96 at 2.34 Å"], "atoms_with_most_spin": [{"atom": "Si98", "spin": 0.47, "from_where_the_vacancy_was_made_angstrom": 3.0, "bonds": "O at 1.61, N at 1.72, N at 1.74 Å"}], "other_minima": [{"uncorrected_energy_over_this_in_hse06_ev": -0.32, "unpaired_electrons": 1, "carriers": "some trapped elsewhere in the film"}, {"uncorrected_energy_over_this_in_hse06_ev": 1.0, "unpaired_electrons": 1}], "unpaired_electrons_tried_in_either_method": [1], "starts": {"HSE06": 3, "r²SCAN": 33}, "largest_force_ev_per_angstrom": 0.038, "relaxed_positions_of_atoms_that_moved_over_0.15_angstrom": {"N21": [8.37, 10.53, 8.55], "N35": [9.28, 2.87, 7.76], "N38": [7.68, 6.64, -0.2], "O58": [7.89, 1.02, 6.6], "O61": [8.13, 9.18, 4.89], "O62": [9.01, 6.5, 8.64], "O63": [10.05, 3.86, 10.1], "O65": [6.19, 10.02, 6.42], "O74": [4.92, 5.88, 3.72], "O77": [10.02, 7.62, 6.46], "O81": [7.42, 7.67, 6.93], "O84": [5.81, 7.94, 4.94], "Si95": [8.57, 9.58, 9.94], "Si96": [8.78, 7.25, 10.07], "Si98": [8.88, 2.98, 9.45], "Si102": [8.76, 6.78, 7.08]}}, {"charge": "−1", "unpaired_electrons": 0, "carriers": "bound, but perhaps away from the defect", "lowest_of_the_charges_tried_at_fermi_levels": "unknown, as one charge has no reliable energy", "N_or_O_atoms_that_moved_over_1.2_angstrom_and_may_have_moved_the_defect": 1, "shortest_new_or_shortened_unbridged_contacts_between_the_films_cations": ["Si95–Si96 at 2.31 Å", "Hf7–Si98 at 2.71 Å"], "unpaired_electrons_tried_in_either_method": [0], "starts": {"HSE06": 1, "r²SCAN": 40}, "largest_force_ev_per_angstrom": 0.029, "relaxed_positions_of_atoms_that_moved_over_0.15_angstrom": {"Hf2": [8.71, 2.44, 2.69], "Hf3": [7.88, 2.67, 5.94], "Hf4": [0.33, 2.1, 4.08], "Hf7": [9.37, 0.43, 8.1], "Hf10": [9.52, 10.44, 4.12], "Hf14": [5.14, 1.36, 3.1], "Hf15": [6.27, 0.39, 7.99], "Hf18": [9.72, 5.0, 4.51], "N21": [8.3, 10.38, 8.58], "N32": [7.98, 4.02, 4.02], "N33": [10.76, 3.54, 5.49], "N35": [9.25, 2.88, 7.57], "N36": [-0.73, 0.48, 3.69], "N37": [7.41, 3.72, 9.93], "N38": [7.7, 6.62, -0.22], "N39": [6.28, 2.98, 7.53], "O43": [6.76, 8.12, 1.77], "O45": [6.71, 2.43, 2.28], "O47": [11.09, 9.38, 8.28], "O49": [5.85, 2.4, 5.04], "O51": [4.76, 4.14, 9.69], "O52": [4.06, 9.9, 10.98], "O53": [8.75, 5.57, 6.15], "O56": [11.54, 5.58, 1.19], "O57": [8.28, 1.34, 4.32], "O58": [7.83, 0.83, 6.7], "O61": [8.16, 9.27, 4.94], "O62": [9.06, 6.59, 8.63], "O63": [9.97, 3.66, 9.98], "O65": [6.13, 10.05, 6.45], "O69": [8.81, 4.34, 1.2], "O70": [5.72, 1.63, 9.74], "O77": [10.03, 7.73, 6.46], "O79": [4.28, 3.25, 3.16], "O81": [7.43, 7.75, 6.96], "O82": [6.05, 10.69, 1.93], "O84": [5.86, 7.98, 4.94], "O85": [5.37, 10.36, 8.94], "O86": [10.55, 10.36, 6.04], "O87": [8.56, 10.11, 2.4], "Si95": [8.53, 9.57, 10.02], "Si96": [8.79, 7.27, 10.09], "Si97": [7.27, 9.66, 1.59], "Si98": [8.75, 2.78, 9.29], "Si102": [8.79, 6.89, 7.08], "Si105": [7.66, 4.93, 0.21], "Si108": [5.97, 3.2, 9.24]}}]}